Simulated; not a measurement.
{"formula": "MnFeSi", "space_group": "P-62m", "property": "orbital make-up of the electronic states", "method": {"name": "r²SCAN, with Löwdin's projections of the states", "program": "our DFT code", "known_error": "In our tests on 61 crystals, our DFT code and VASP agreed within 0.05 eV on a centre and 1 point on a share nine times in ten, but another choice of orbitals often changes a share by 10 to 60% of itself, and typically moves a centre by 0.1 eV, or by 0.3 for an early metal's d and 0.7 for a metal's p."}, "notes": ["Our DFT code projects the states on free atoms' orbitals, made orthogonal by Löwdin's method, and our own script averages over energy, so counts and shares are approximate.", "A shell's centre is the mean energy of the middle 80% of its filled states, over all its element's atoms, and its marks are the means around their 10% and 90% points. Its count includes its share of the bonds, so a formally empty shell has one too.", "Energies are from the Fermi level, and states are counted down to −12 eV, or −17 for Si 3p. A shell may have gaps between its marks, so its centre is a mean and needn't be a level. Weight in a distant band can pull a mark far out, and the centre too.", "Densities of states are of both spins, and are converged to about 5%, except beside narrow peaks and in dips. Those at the Fermi level are averaged over about 0.1 eV, so beside a steep edge they take in its tail.", "The rest of the states lies in shells that aren't named, such as most elements' outer s, or in no orbital, as between the atoms. Most metals' empty p shells aren't projected on, so their neighbours' counts and shares take in part of that weight.", "The remaining notes are on the crystal's structure and ground state.", "r²SCAN puts the magnetic metals Cr, Fe and Co too low in energy beside many of their compounds, so one that has been made can seem unstable, most of all where that element is among its competing phases.", "r²SCAN can give a metal moments that are too large, or that the real one lacks, and can choose the wrong order.", "r²SCAN's large moments on Mn made several metals' volumes over 5% too large in our tests."], "caution": "The crystal's structure or ground state is in some doubt; see the notes after the results.", "structure": {"cell": {"a": 6.389, "c": 3.075}, "sites": [["Mn", "3f", 0.3907, 0, 0], ["Fe", "3g", 0.7318, 0, 0.5], ["Si", "1a", 0, 0, 0], ["Si", "2d", "1/3", "2/3", 0.5]], "relaxed_in": "r²SCAN", "starting_structure": "a calculated one from the Open Quantum Materials Database"}, "values": {"filled_shells": {"Mn 3d": {"electrons_per_atom": 5.8, "centre_eV": -2.46, "lower_mark_eV": -4.7, "upper_mark_eV": -0.9}, "Fe 3d": {"electrons_per_atom": 7.0, "centre_eV": -2.12, "lower_mark_eV": -4.4, "upper_mark_eV": -0.5}, "Si 3p": {"electrons_per_atom": 3.2, "centre_eV": -4.17, "lower_mark_eV": -6.7, "upper_mark_eV": -1.6}}, "states_at_the_fermi_level_per_eV_per_atom": 0.52, "mean_states_per_eV_per_atom_in_ranges_from_the_fermi_level": {"−1.5 to 0 eV": 0.99, "−0.3 to 0 eV": 0.75, "0 to 0.3 eV": 0.39, "0 to 1.5 eV": 0.39}, "shares_at_the_fermi_level_percent": {"Fe 3d": 64, "Mn 3d": 19, "Si 3p": 10, "the rest": 7}, "states_at_the_fermi_level_per_eV_per_atom_of_its_element": {"Mn 3d": 0.3, "Fe 3d": 0.98, "Si 3p": 0.16}}, "ground_state": {"method": "r²SCAN", "program": "our DFT code", "energy_above_hull_meV_per_atom": 12, "magnetic_order": "ferromagnetic"}, "notes_on_the_results": {"notes": ["Within 1.5 eV of the Fermi level the density of states, per eV and atom and averaged over about 0.1 eV, is highest (2.04) at the lower end of that range. Within 1.5 eV of the Fermi level it is lowest (0.15) at +0.85 eV.", "The remaining notes are on the crystal's structure and ground state.", "The crystal lies 12 meV per atom above another structure of this formula, one built by analogy with a form of MnNiSi, in space group Pnma."]}, "run_times": {"this_property": ["Our DFT code, r²SCAN single point with density of states (9 atoms, 588 k-points, 3,024-point k-mesh for the density of states, spin-polarised): 47 s on 16 vCPUs (AMD EPYC)."]}}